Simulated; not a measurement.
{"formula": "YInO3", "space_group": "Pnma", "property": "point defect", "of": {"defect": "O vacancy", "site": ["O", "8d", 0.1914, 0.5745, 0.6873]}, "method": {"name": "r²SCAN supercell at one k-point, searched from several starting structures in PBEsol, corrected for its size, and set against HSE06's band edges", "program": "VASP 6.6.1, with our DFT code for the band edges and the permittivity, and pydefect 0.10.1 for the correction", "known_error": "Seven anion vacancies' levels were 0.6 eV from measured ones on average; formation energies were 0.5 eV off for Schottky and Frenkel pairs, nearly all in halides, and a like calculation of neutral oxygen vacancies was 0.8 eV off."}, "notes": ["The remaining notes are on the crystal's structure and ground state.", "The gap in r²SCAN is typically 20 to 30% too narrow, by our tests."], "caution": "Some of these results are doubtful; see the notes after them.", "structure": {"cell": {"a": 5.808, "b": 8.118, "c": 5.484}, "sites": [["Y", "4c", 0.0649, 0.25, 0.477], ["In", "4a", 0, 0, 0], ["O", "4c", 0.4309, 0.25, 0.6431], ["O", "8d", 0.1914, 0.5745, 0.6873]], "relaxed_in": "r²SCAN", "starting_structure": "a calculated one from the Materials Cloud three-dimensional crystals database, as copied in the data set Massive Atomic Diversity"}, "values": {"stable_charges": null, "transition_levels": null, "formation_energy_with_fermi_level_at_valence_band_top_eV": null, "formation_energy_with_fermi_level_in_mid_gap_eV": null}, "ground_state": {"method": "r²SCAN", "program": "our DFT code", "energy_above_hull_meV_per_atom": 44, "magnetic_order": "none"}, "notes_on_the_results": {"notes": ["Charges from +2 to 0 were calculated, in a supercell of 80 atoms whose images lie 11.0 Å apart. There, at one mean-value k-point, away from Γ, VASP relaxed seven defect structures with PBEsol, and then, with r²SCAN, the best at each charge that the defect held. A relaxation stops, often at its first step in the second functional, once it is predicted to gain under 4 meV more in the first or 8 meV in the second, and that gain is counted. One that runs out of steps may have up to 50 meV left. The size correction (after Kumagai and Oba) uses a static permittivity of 18 to 68 by axis. Of two sites it is on the one that is lowest at a charge of +2, by 0.18 eV in PBEsol. Its other charges were started only there, and on another site its levels may differ.", "The band edges are HSE06's, by our DFT code, 4.3 eV apart. Aligned by the mean electrostatic potential, HSE06's valence-band top lies 0.68 eV below r²SCAN's, and its conduction-band bottom 0.16 eV above r²SCAN's, whose gap is 3.44 eV with the supercell's settings. Unless it is said below, a deep level stays put while those edges move, so its depth changes by that edge's shift.", "The defect's levels aren't settled, since the perfect crystal itself gains by the distortion that the defect sets off.", "What follows is what came out all the same, and none of it is settled. Started from the distortion around one of the defect's states, the perfect supercell falls by 0.30 eV in PBEsol, and each state's energy may hold a gain of that kind. As the Fermi level rises through the gap, the defect's charge goes from +2 to 0. (+2/0) lies 2.65 eV above the valence-band top and 1.63 eV below the conduction-band bottom. It takes more than one electron at once (negative U), and there the charge +1 lies 0.19 eV higher.", "At a charge of +2, its 2 nearest In (at first 2.14 Å away) move about 0.2 Å outwards, and its 2 nearest Y (at first 2.25 to 2.56 Å away) move about 0.2 Å outwards. At a charge of 0, its 2 nearest In (at first 2.14 Å away) move about 0.4 Å inwards, and its 2 nearest Y (at first 2.25 to 2.56 Å away) move about 0.25 Å outwards.", "Formation energy, not settled: 0.50 eV with the Fermi level in mid-gap (−3.77 eV at the valence-band top and 1.52 eV at the conduction-band bottom), under the conditions of growth that favour the defect most, with a chemical potential, counted from the element at 0 K, of −3.07 eV for O, in equilibrium with solid Y₂O₃ from the Materials Project and solid InO from Alexandria. Under the conditions that favour it least, it costs 1.97 eV more. Where the energy is below zero, the defect would form until it had moved the Fermi level. These energies put the crystal 44 meV per atom above its competing phases of other formulas, so it is taken as level with them, which narrows the chemical potentials' range or fixes them.", "At a charge of 0 the defect can capture a hole from the valence-band top, which frees 2.45 eV. Its luminescence isn't settled, since its levels aren't, so these numbers are only for information. The atoms then move, by 4.9 amu^½ Å in mass-weighted distance, and give 1.18 eV to phonons, so the emission peaks at 1.27 eV. Of that relaxation, 0.35 eV is the correction for the cell's size, mostly for the ions' polarisation beyond it. The motion and its forces are only those within the cell. By the forces that set off that motion, the phonons' mean energy is 39 meV, and so the Huang–Rhys factor is 30. That makes the band 0.51 eV wide at half its height in the cold, and 0.63 eV at 300 K. The two states' parabolas cross 0.34 eV up, which is the classical barrier to capture without light. Any error in HSE06's gap passes into these energies. This capture is at the level (+1/0), 2.45 eV above the valence-band top and 1.82 eV below the conduction-band bottom. That isn't among the levels above, since the state at a charge of +1 misses being stable by 0.19 eV where it comes nearest. In that state, with one unpaired electron and 36% of the atoms' spin on two In and one O, its 2 nearest In (at first 2.14 Å away) move about 0.15 Å inwards, and its 2 nearest Y (at first 2.25 to 2.56 Å away) move about 0.25 Å outwards.", "No run was made at a negative charge, since the search stops where PBEsol shows no level of the defect's own for more electrons, so such a state isn't ruled out.", "The remaining notes are on the crystal's structure and ground state.", "Another structure of this formula, a measured one (COD 4031663) in space group P6_3cm, lies 40 meV per atom below the crystal."]}, "run_times": {"this_property": ["Our DFT code, r²SCAN single point (20 atoms, 36 k-points): 9 s on 4 vCPUs (AMD EPYC).", "Our DFT code, HSE06 single point with band energies (20 atoms, 24 k-points, bands at 1 k-point): 45 s on 16 vCPUs (AMD EPYC).", "Our DFT code, r²SCAN single point with band energies (20 atoms, 90 k-points, bands at 4 k-points): 15 s on 4 vCPUs (AMD EPYC).", "Our DFT code, r²SCAN DFPT Γ-point phonons, permittivity and Born charges with their ground state (20 atoms, 36 k-points, further k-points of its own for the field's response): 50 s on 16 vCPUs (AMD EPYC).", "Our DFT code, r²SCAN DFPT Γ-point phonons with their ground state (20 atoms, 150 k-points): 83 s on 16 vCPUs (AMD EPYC).", "pydefect, finite-size charge corrections, 9 runs: 2 to 3 s each on 4 vCPUs, summing to 19 s.", "Its runs, timed or not, include those on the perfect crystal, and any on an element, but not those behind its hull of competing phases."]}}